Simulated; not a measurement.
{"formula": "HoMn6Ge6", "space_group": "P6/mmm", "property": "altermagnetism and spin splitting", "method": {"name": "r²SCAN", "program": "our DFT code", "known_error": "Its classing of a given order agreed with a second analysis for all 137 antiferromagnets in our tests, so it is as sure as the calculated order and structure."}, "notes": ["The class leaves out the moments of the 4f electrons that are held in the core, and so holds only while those have no order of their own.", "The remaining notes are on the crystal's structure and ground state.", "Ho is calculated as trivalent, with its 4f electrons held in the core, so their moment and levels are left out. Its PAW file is pslibrary's, regenerated with an added f projector that was set by agreement with VASP.", "r²SCAN can give a metal moments that are too large, or that the real one lacks, and can choose the wrong order."], "values": {"is_altermagnet_without_4f_moments": false, "largest_spin_moment_within_a_sphere_without_4f_moments_μB": 2.45, "best_other_order_less_best_altermagnet_meV_per_magnetic_atom": -177}, "structure": {"cell": {"a": 5.173, "c": 8.132}, "sites": [["Ho", "1a", 0, 0, 0], ["Mn", "6i", 0.5, 0, 0.2513], ["Ge", "2c", "1/3", "2/3", 0], ["Ge", "2d", "1/3", "2/3", 0.5], ["Ge", "2e", 0, 0, 0.344]], "relaxed_in": "r²SCAN", "starting_structure": "a calculated one from the Materials Project"}, "ground_state": {"method": "r²SCAN", "program": "our DFT code", "energy_above_hull_meV_per_atom": 23, "magnetic_order_without_4f_moments": "antiferromagnetic"}, "notes_on_the_results": {"notes": ["In the calculated order, spins are parallel out to 4.05 Å, and opposed in all of the Mn–Mn pairs at 4.09 Å and in none at 4.48 Å. The real crystal's pattern can be another.", "It isn't an altermagnet, since a translation takes one spin's atoms to the other's, which makes the two spins' bands the same at every k-point. Of the orders that were searched, the best altermagnet lies 177 meV per Mn higher. That compares the best order of each sort on the structure and k-points of the search's rougher runs, and so leaves out what each gains by relaxing."]}}